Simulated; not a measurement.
{"material": "amorphous SiO₂/largely crystalline HfO₂ with an oxide layer of 50% Na and 50% Zr", "family": "dipole layers between amorphous silica and largely crystalline hafnia", "design": {"dopant": "Zr", "codopant": "Na", "share": 50}, "added_cations_1e14_per_cm2": {"Na": 3.63, "Zr": 3.63}, "method": "Learned potentials made this structure. NEP89 quenched the two films, and PET-MAD relaxed them, and then, with every mass set to 25 u, melted the middle of the stack at 5000 K, held it at 3200 K for 4.5 ps, cooled it to 1400 K in 9 ps and then to 100 K, and relaxed it. r²SCAN at 500 eV (PAW, Γ point, dipole correction) then relaxed it for up to 12 steps, towards 0.12 eV/Å. Atoms tagged 0 stayed where the potentials put them, and those tagged 2 moved as one body. The undoped stacks' and crystalline oxides' values were calculated beforehand in the DFT code, with the same PAW files. A threshold shift is the vacuum step of a blank, which is the same stack with a layer of HfO₂, less this stack's.", "check_against_measurements": "This method missed its check: for six elements, differences between mean shifts were 0.32 V off, where 0.25 was allowed and predicting no change gives 0.44. That supports a large change's direction, and not its size. The other quantities are unchecked. No measured shift was compared for Na. No measured shift was compared for Zr.", "limits": "There is no silicon channel, gate metal or fixed charge, and the layer was put at the interface by hand. The potentials have no explicit long-range electrostatics. PET-MAD's energies favour large dipoles more than r²SCAN's do, so it probably exaggerates differences between layers. The slab's free faces can set its gap. The melt's height is fixed by an assumed volume for each oxide, which the added thickness mostly repeats.", "note": "This is one small glass. Its step scatters from glass to glass by 0.6 to 1.2 V, depending on the layer, so only the mean of many is a prediction. A state's shares are as the DFT code divides it among the atoms, and another division would give other shares.", "zero_of_the_shifts": "The blank only adds HfO₂ to HfO₂, which should shift nothing, yet its vacuum step lies 0.26 ± 0.05 V from that of the stack with no layer, for an unknown cause. So the zero of these shifts is unsure by about that much, and those from the blank were mostly more negative than the measured ones.", "threshold_shift_of_all_cells_V": {"mean": -0.966, "standard_error": 0.083, "cells": 127, "mean_from_the_stack_with_no_layer": -0.701}, "r2SCAN": {"vacuum_step_hafnia_less_silica_eV": 0.037, "slab_gap_eV": 3.884, "highest_filled_state_shares": {"Si": 0.03, "O": 0.95, "Hf": 0.01, "Zr": 0.01, "Na": 0.01}, "lowest_empty_state_shares": {"Si": 0.24, "O": 0.61, "Hf": 0.01, "Zr": 0.07, "Na": 0.07}, "threshold_shift_V": -1.821, "largest_force_left_eV_per_angstrom": 0.105, "dopants": {"Na": {"effective_coordination_number": 3.11, "oxygen_bond_angstrom": 2.367, "share_of_its_oxygens_on_Si": 0.64, "share_of_its_oxygens_on_Hf": 0.36}, "Zr": {"effective_coordination_number": 5.3, "oxygen_bond_angstrom": 2.085, "share_of_its_oxygens_on_Si": 0.47, "share_of_its_oxygens_on_Hf": 0.41}}, "Si_O_Si_bridges": 43, "oxygens_on_one_Si": 10, "O_O_bonds": 0}, "structure_from_the_learned_potentials": {"cell_angstrom": [10.5, 10.5, 29.0], "elements": "Si Si Si O O Si O Si O O O O O Si O Si O Si O O O Si O O Si O O O O O Si Si Si O Si Si O Si O O O O Si O Si O O O O O Si Si O O O Si Si O O O Si O O Si O O O O O O O O O O Hf O Hf Hf Hf O O Hf O O O O O O Hf Hf O Hf Hf O O Hf Hf O O Hf Hf Hf O O O Hf O Hf O Hf Hf O O O O O Hf O O Hf O O O O O O O O O O Hf O O O O O Hf O O Hf O O O Hf O O O Zr Na Na Zr O O O Na Na Zr O Zr O O O", "tags": "011111111000010101011101111100100011001111100111110000000001000010010111211122221121122112212122121221212111221211121122111121211211222121222221111111111111111111", "positions_angstrom": [[6.223, 4.49, 6.715], [6.396, 4.533, 9.792], [8.456, 2.673, 10.79], [6.658, 5.234, 14.278], [9.13, 8.714, 13.165], [1.905, 5.217, 10.771], [2.973, 4.031, 10.278], [9.266, 7.422, 12.154], [0.722, 5.047, 9.654], [4.187, 0.811, 6.065], [7.568, 8.087, 6.166], [6.368, 3.982, 8.243], [7.666, 4.291, 5.967], [3.421, 6.892, 14.194], [9.73, 7.758, 7.647], [3.653, 1.883, 13.79], [4.166, 2.169, 8.259], [10.161, 10.072, 13.229], [9.373, 4.705, 7.902], [3.258, 0.37, 13.279], [1.117, 9.363, 13.646], [2.537, 9.482, 12.899], [4.89, 8.663, 6.52], [9.807, 0.499, 14.533], [4.017, 2.952, 10.919], [6.059, 6.083, 10.2], [8.107, 7.31, 10.995], [8.25, 2.82, 12.378], [3.679, 10.112, 8.358], [10.27, 10.38, 7.375], [7.274, 10.345, 9.637], [9.988, 9.17, 8.389], [6.169, 7.696, 6.975], [6.127, 0.39, 8.54], [6.775, 7.592, 10.152], [5.181, 5.359, 14.886], [9.416, 6.224, 5.618], [9.2, 7.764, 6.113], [9.905, 2.817, 10.075], [1.927, 6.572, 14.598], [3.538, 8.256, 13.32], [0.089, 7.71, 11.226], [1.427, 8.185, 10.448], [8.571, 9.499, 9.066], [10.389, 3.931, 8.914], [6.521, 9.228, 10.622], [7.708, 1.236, 10.405], [7.872, 4.106, 10.254], [2.329, 6.803, 10.394], [5.479, 3.558, 10.683], [9.216, 4.729, 6.271], [3.746, 9.859, 6.738], [6.428, 7.874, 8.599], [5.076, 3.48, 6.11], [2.205, 9.547, 6.198], [0.645, 10.102, 6.042], [0.906, 2.618, 6.372], [0.977, 9.071, 9.009], [0.717, 1.18, 5.57], [1.48, 4.935, 12.28], [3.995, 2.358, 6.639], [5.842, 6.102, 6.677], [2.51, 2.918, 6.246], [4.596, 0.791, 9.021], [4.158, 1.313, 10.497], [0.59, 2.769, 7.992], [10.373, 3.712, 5.696], [2.274, 9.321, 11.272], [10.183, 8.895, 5.347], [5.18, 1.877, 14.342], [3.648, 2.801, 12.445], [3.97, 5.373, 13.699], [9.799, 4.644, 21.831], [10.124, 3.54, 14.473], [8.051, 4.729, 18.362], [2.874, 6.054, 17.997], [1.05, 0.509, 22.124], [6.299, 8.417, 23.221], [2.795, 3.17, 23.223], [6.299, 9.891, 21.832], [4.599, 3.344, 19.705], [9.777, 2.144, 19.436], [6.298, 1.918, 21.638], [0.962, 0.773, 19.995], [4.574, 8.54, 19.648], [4.547, 1.874, 23.596], [1.049, 1.879, 23.596], [4.474, 0.805, 19.988], [6.281, 2.224, 19.614], [9.799, 3.172, 23.224], [2.8, 9.894, 21.838], [9.806, 7.378, 19.499], [6.296, 3.169, 23.223], [6.377, 5.941, 18.014], [1.049, 7.127, 23.597], [9.802, 8.421, 23.225], [4.446, 10.087, 18.224], [2.799, 1.921, 21.638], [6.374, 8.817, 17.849], [4.548, 0.507, 22.123], [4.546, 5.755, 22.117], [8.04, 9.988, 18.216], [6.302, 7.167, 21.634], [4.572, 6.027, 19.93], [8.045, 1.874, 23.594], [1.073, 9.98, 18.415], [7.718, 2.87, 15.225], [2.785, 2.206, 19.511], [8.05, 7.124, 23.59], [1.048, 5.76, 22.12], [6.3, 7.413, 19.453], [1.045, 4.321, 23.65], [8.066, 3.328, 19.829], [0.939, 3.29, 19.56], [2.856, 3.548, 17.975], [4.547, 4.315, 23.644], [1.199, 4.802, 18.136], [1.074, 6.034, 19.914], [9.805, 1.923, 21.64], [2.8, 8.419, 23.223], [2.71, 8.817, 17.911], [6.399, 3.341, 17.82], [9.851, 8.811, 17.868], [8.176, 0.73, 19.878], [8.047, 4.316, 23.646], [8.069, 6.001, 19.989], [9.801, 9.894, 21.837], [8.069, 8.508, 19.692], [9.742, 5.949, 18.016], [6.298, 4.641, 21.831], [2.833, 7.411, 19.497], [9.433, 3.306, 17.632], [4.55, 7.122, 23.59], [2.798, 7.17, 21.636], [9.809, 7.173, 21.637], [2.701, 0.8, 18.096], [8.047, 5.756, 22.119], [1.037, 8.544, 19.818], [2.796, 4.643, 21.835], [8.049, 0.505, 22.123], [4.551, 9.564, 23.648], [8.047, 9.566, 23.649], [1.051, 9.569, 23.653], [4.548, 4.747, 18.163], [2.529, 2.655, 14.662], [9.193, 6.035, 13.001], [4.833, 0.185, 16.323], [9.373, 1.902, 15.882], [0.296, 7.261, 15.96], [6.824, 1.095, 12.868], [1.565, 4.416, 14.345], [1.028, 4.832, 16.194], [4.807, 4.394, 16.101], [10.006, 0.852, 17.777], [0.99, 0.962, 10.256], [5.898, 8.789, 15.611], [8.39, 4.276, 13.751], [6.235, 0.827, 18.235], [6.076, 1.784, 16.246], [7.776, 0.582, 16.328], [10.166, 0.33, 11.855], [4.715, 6.955, 15.262]]}, "structure_after_r2SCAN": {"cell_angstrom": [10.5, 10.5, 29.0], "elements": "Si Si Si O O Si O Si O O O O O Si O Si O Si O O O Si O O Si O O O O O Si Si Si O Si Si O Si O O O O Si O Si O O O O O Si Si O O O Si Si O O O Si O O Si O O O O O O O O O O Hf O Hf Hf Hf O O Hf O O O O O O Hf Hf O Hf Hf O O Hf Hf O O Hf Hf Hf O O O Hf O Hf O Hf Hf O O O O O Hf O O Hf O O O O O O O O O O Hf O O O O O Hf O O Hf O O O Hf O O O Zr Na Na Zr O O O Na Na Zr O Zr O O O", "tags": "011111111000010101011101111100100011001111100111110000000001000010010111211122221121122112212122121221212111221211121122111121211211222121222221111111111111111111", "positions_angstrom": [[6.223, 4.49, 6.715], [6.406, 4.53, 9.797], [8.47, 2.653, 10.753], [6.86, 5.334, 14.214], [9.2, 8.699, 13.091], [1.961, 5.238, 10.674], [3.024, 4.057, 10.171], [9.345, 7.409, 12.084], [0.749, 5.059, 9.594], [4.187, 0.811, 6.065], [7.568, 8.087, 6.166], [6.368, 3.982, 8.243], [7.666, 4.291, 5.967], [3.584, 6.89, 14.009], [9.73, 7.758, 7.647], [3.73, 1.889, 13.699], [4.166, 2.169, 8.259], [10.258, 10.028, 13.105], [9.373, 4.705, 7.902], [3.304, 0.39, 13.19], [1.206, 9.317, 13.543], [2.632, 9.485, 12.806], [4.89, 8.663, 6.52], [9.904, 0.495, 14.36], [4.017, 2.971, 10.876], [6.089, 6.082, 10.205], [8.163, 7.311, 10.947], [8.321, 2.776, 12.334], [3.679, 10.112, 8.358], [10.27, 10.38, 7.375], [7.274, 10.335, 9.632], [9.988, 9.17, 8.389], [6.169, 7.696, 6.975], [6.127, 0.39, 8.54], [6.808, 7.586, 10.142], [5.343, 5.408, 14.71], [9.416, 6.224, 5.618], [9.2, 7.764, 6.113], [9.926, 2.822, 10.065], [2.104, 6.515, 14.4], [3.677, 8.296, 13.2], [0.162, 7.689, 11.166], [1.483, 8.189, 10.392], [8.571, 9.499, 9.066], [10.389, 3.931, 8.914], [6.537, 9.211, 10.621], [7.72, 1.228, 10.373], [7.885, 4.097, 10.243], [2.389, 6.814, 10.286], [5.493, 3.554, 10.688], [9.216, 4.729, 6.271], [3.746, 9.859, 6.738], [6.428, 7.874, 8.599], [5.076, 3.48, 6.11], [2.205, 9.547, 6.198], [0.645, 10.102, 6.042], [0.906, 2.618, 6.372], [0.977, 9.071, 9.009], [0.717, 1.18, 5.57], [1.538, 4.946, 12.173], [3.995, 2.358, 6.639], [5.842, 6.102, 6.677], [2.51, 2.918, 6.246], [4.596, 0.791, 9.021], [4.16, 1.323, 10.485], [0.59, 2.769, 7.992], [10.373, 3.712, 5.696], [2.356, 9.319, 11.186], [10.183, 8.895, 5.347], [5.303, 1.913, 14.105], [3.546, 2.841, 12.377], [4.243, 5.456, 13.427], [9.868, 4.681, 21.563], [10.254, 3.477, 14.298], [8.119, 4.76, 18.116], [2.938, 6.082, 17.74], [1.119, 0.546, 21.856], [6.368, 8.454, 22.953], [2.864, 3.208, 22.955], [6.368, 9.928, 21.564], [4.672, 3.374, 19.442], [9.846, 2.174, 19.201], [6.367, 1.956, 21.37], [1.033, 0.8, 19.726], [4.647, 8.575, 19.376], [4.616, 1.911, 23.328], [1.118, 1.916, 23.328], [4.54, 0.838, 19.713], [6.356, 2.252, 19.358], [9.867, 3.21, 22.955], [2.869, 9.931, 21.569], [9.868, 7.417, 19.234], [6.364, 3.207, 22.955], [6.448, 5.96, 17.753], [1.118, 7.164, 23.329], [9.871, 8.459, 22.957], [4.503, 10.114, 17.958], [2.868, 1.958, 21.37], [6.452, 8.832, 17.578], [4.617, 0.544, 21.855], [4.615, 5.793, 21.848], [8.097, 10.0, 17.964], [6.371, 7.205, 21.366], [4.642, 6.063, 19.659], [8.113, 1.912, 23.326], [1.142, 10.0, 18.15], [7.819, 2.907, 15.067], [2.854, 2.228, 19.249], [8.118, 7.162, 23.322], [1.117, 5.798, 21.852], [6.368, 7.439, 19.185], [1.114, 4.358, 23.382], [8.137, 3.369, 19.59], [1.003, 3.318, 19.317], [2.915, 3.58, 17.726], [4.616, 4.353, 23.376], [1.265, 4.833, 17.92], [1.136, 6.073, 19.649], [9.874, 1.961, 21.372], [2.868, 8.457, 22.955], [2.779, 8.841, 17.645], [6.478, 3.361, 17.573], [9.909, 8.833, 17.609], [8.244, 0.768, 19.61], [8.116, 4.354, 23.378], [8.133, 6.046, 19.722], [9.87, 9.931, 21.568], [8.132, 8.551, 19.44], [9.803, 5.979, 17.76], [6.367, 4.678, 21.563], [2.905, 7.449, 19.23], [9.501, 3.325, 17.402], [4.619, 7.16, 23.322], [2.866, 7.208, 21.368], [9.878, 7.21, 21.369], [2.765, 0.829, 17.827], [8.116, 5.793, 21.851], [1.106, 8.578, 19.551], [2.864, 4.681, 21.566], [8.117, 0.543, 21.855], [4.62, 9.601, 23.38], [8.116, 9.603, 23.381], [1.12, 9.607, 23.385], [4.605, 4.775, 17.919], [2.657, 2.636, 14.652], [9.33, 6.03, 12.919], [4.909, 0.226, 16.062], [9.481, 1.907, 15.708], [0.373, 7.218, 15.71], [7.18, 0.953, 12.974], [1.673, 4.369, 14.202], [1.055, 4.878, 15.977], [4.884, 4.392, 15.855], [10.086, 0.876, 17.524], [1.106, 0.998, 10.239], [5.996, 8.844, 15.359], [8.515, 4.278, 13.646], [6.307, 0.845, 17.982], [6.169, 1.83, 16.032], [7.842, 0.593, 16.06], [10.235, 0.238, 11.706], [4.826, 6.965, 15.136]]}, "run_times": ["melt and quench of 2 cells with the learned potential PET-MAD, 64 runs (162 atoms): 2,088 to 6,656 s each on 4 vCPUs (AMD EPYC, Intel Xeon).", "r²SCAN relaxation, 127 runs (162 atoms): 109 to 982 s each on 16 vCPUs (AMD EPYC, Intel Xeon).", "HSE06 single point, 4 runs (162 atoms): 477 to 1,001 s each on 16 vCPUs (AMD EPYC, Intel Xeon)."]}